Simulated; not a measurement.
{"formula": "ZnTa2O6", "space_group": "Imm2", "property": "surface energy and band edges", "of": {"face": "(1 1 0)", "termination": "half a plane of O, with O at 0.40 Å and Ta at 1.10 Å beneath it as cut"}, "method": {"name": "r²SCAN on a slab, with HSE06 for the band edges that are marked so", "program": "dft", "known_error": "In our tests on ten faces, ionisation energies were on average 0.4 eV off in HSE06 and 0.8 in r²SCAN, and up to 1.1 and 1.7 too low (MgO), and seven faces' affinities 0.3 and 0.4 eV off on average, and up to 0.9 and 1.2; the surface energy is untested."}, "notes": ["The band edges are the crystal's own, and leave out the face's states in the gap.", "The cut leaves half of one plane on each side, and a face that ends in a whole plane can have very different values.", "The cut breaks 12.4 Ta–O (1.92 to 1.94 Å) bonds per nm², for the two new faces together.", "The slab is bare and stoichiometric. A learned potential (PET-OMat) chose its cut and starting positions, from which r²SCAN relaxed it, with its middle held. A reconstruction may have been missed.", "The values leave out spin–orbit coupling.", "The remaining notes are on the crystal's structure and ground state.", "In a wide-gap oxide of Ti, V, Nb, Ta, Mo or W, the gap in r²SCAN is typically 0 to 15% below the measured edge of absorption, by our tests."], "caution": "Some of these results are doubtful; see the notes after them.", "structure": {"cell": {"a": 5.625, "b": 7.483, "c": 5.152}, "sites": [["Zn", "2a", 0, 0, 0], ["Ta", "4d", 0, 0.2562, 0.468], ["O", "2a", 0, 0, 0.6196], ["O", "2b", 0, 0.5, 0.352], ["O", "8e", 0.2277, 0.1842, 0.1815]], "relaxed_in": "r²SCAN", "starting_structure": "a calculated one from the Alexandria database", "slab": {"atoms": 90, "thickness_A": 22.5, "surface_cell": {"a": 5.15, "b": 9.36, "gamma": 90.0}}}, "values": {"surface_energy_J_per_m2": 1.22, "ionisation_energy_eV": 7.62, "electron_affinity_eV": 4.22, "ionisation_energy_hse06_eV": 8.35, "electron_affinity_hse06_eV": 3.89, "gap_at_face_eV": 3.29, "filled_surface_states_above_valence_top_eV": 0.11, "tensile_surface_stress_averaged_over_directions_N_per_m": -2.6, "outer_atoms_move_out_from_slab_middle_A": {"O": 0.36}}, "ground_state": {"method": "r²SCAN", "program": "dft", "energy_above_hull_meV_per_atom": 47, "magnetic_order": "none"}, "notes_on_the_results": {"notes": ["Relaxing forms new Zn–O bonds of 1.82 Å.", "It moves Zn atoms by up to 2.9 Å, so the values are of a face that has rearranged, and may no longer end as it was cut.", "The remaining notes are on the crystal's structure and ground state.", "The crystal lies 47 meV per atom above another structure of this formula, a measured one (COD 2002311) in space group Pbcn."]}, "run_times": {"this_property": ["The learned potential PET-OMat, first guess at the structure, which DFT may not use (9 atoms): 7 s on 4 vCPUs (AMD EPYC).", "The learned potential PET-OMat, screening and relaxations of candidate slabs, 4 runs (at most 128 atoms): from 93 s (1 face) to 9.8 min (12 faces) on 16 vCPUs (AMD EPYC), summing to 16 min.", "r²SCAN relaxation in a fixed cell, 4 runs (cell with vacuum): from 37 s (54 atoms, 8 k-points, 7 steps) to 95 s (90 atoms, 8 k-points, 8 steps) on 16 vCPUs (Intel Xeon), summing to 3.9 min.", "r²SCAN single point, 7 runs: from 10 s (9 atoms, 112 k-points) to 66 s (36 atoms, 12 k-points, cell with vacuum) on 4 vCPUs (Intel Xeon), summing to 3.4 min.", "r²SCAN single point, 13 runs: from 20 s (54 atoms, 6 k-points, cell with vacuum) to 21 min (144 atoms, 36 k-points, cell with vacuum) on 16 vCPUs, summing to 36 min.", "r²SCAN single point with band energies, 2 runs (12 k-points, cell with vacuum): 47 s (54 atoms, bands at 22 k-points) and 1.8 min (90 atoms, bands at 18 k-points) on 16 vCPUs (Intel Xeon).", "r²SCAN single point with band energies, 2 runs (9 atoms, bands at 1 k-point): 6 s (48 k-points) and 7 s (4×4×4 k-mesh) on 4 vCPUs (Intel Xeon).", "HSE06 single point with band energies (9 atoms, 48 k-points, bands at 3 k-points): 7 s on 16 vCPUs (Intel Xeon).", "HSE06 single point, 2 runs (6 k-points, cell with vacuum): 57 s (36 atoms) and 92 s (54 atoms) on 16 vCPUs (Intel Xeon).", "Together these used 16 vCPU-hours.", "These runs were for 5 cuts of its faces together."]}}